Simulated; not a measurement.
{"material": "amorphous W₅₃Zr₂₈Al₁₄Cu₅", "family": "amorphous metals", "design": {"base": "W", "second": "Zr", "second_percent": 28, "third": "Al", "third_percent": 14, "fourth": "Cu", "fourth_percent": 5}, "nominal_atomic_percent": {"Al": 14.0, "Cu": 5.0, "W": 53.0, "Zr": 28.0}, "method": "One cell of this glass, which learned potentials quenched from the melt and DFT then relaxed. One cell's values scatter about the glass's. So fast a quench leaves more disorder than a real glass has, and the composition may really crystallise or unmix. VASP then calculated the cells in r²SCAN at one k-point, without spin. A cell counts as relaxed if no force is over 0.15 eV/Å. For the moduli, our DFT code relaxed the atoms of this cell further, to a tolerance of 0.01 eV/Å, in r²SCAN at one k-point, at VASP's volume and with spin treated as in VASP. No atom moved by more than 0.03 Å. Our DFT code then relaxed the atoms again under each of six strains, at ±1%. A cell gives no moduli if an atom then moves by over 0.15 Å. One k-point is coarse for a metal, so a finer mesh could move the moduli either way. The moduli are Voigt's averages, an upper bound. Neighbours are counted within the mean of their solid-angle shells, and their means are over the atoms. The mean bond length averages each kind of bond's median. The formation energy is from the elements' crystals and molecules, whose runs had their own cutoff and k-meshes, with no correction.", "check_against_measurements": {"summary": "Against measurements on amorphous metals, this method's mean error, and its root-mean-square error in a change, were: density 3% high and 9% (31 cases); Young's modulus 9% low and 17% (58 cases, and 2 with no value). Over amorphous materials of all sorts, they were 1% high and 2% for 50 bond lengths, and 1% high and 13% for 53 coordination numbers. No formation energy or thermal conductivity was compared. Magnetisations were compared almost only for alloys rich in Fe, Co and Ni. The spins start parallel, so a dilute alloy can keep a moment here and really be no ferromagnet, as Co₄₅Y₅₅ did, with 0.12 T. Moduli for which DFT relaxed the atoms under strain, as here, weren't compared with measurements. In those that were, a learned potential proposed how the atoms shift, which relaxes them less fully, and so gives stiffer values. So this record's method is probably further below measured moduli, on average, than that comparison shows.", "properties": {"density": {"bar": "missed, with an error in a change of 9%, against a bar of 5.5% and 80% for predicting no change", "least_change_taken_as_resolved": "10%"}, "Young's modulus": {"bar": "unchecked", "least_change_taken_as_resolved": "22%"}}}, "atoms_in_the_cell": {"Al": 13, "Cu": 5, "W": 51, "Zr": 27}, "density_g_per_cm3": 12.079, "youngs_modulus_gpa": 118.74, "mean_coordination": 12.438, "mean_bond_length_angstrom": 2.939, "formation_energy_ev_per_atom": 0.163, "bulk_modulus_gpa": 164.822, "shear_modulus_gpa": 43.024, "failures": [], "structure_from_the_learned_potential": {"cubic_cell_side_angstrom": 12.001, "positions_angstrom": {"Al": [[10.559, 1.036, 6.438], [11.258, 6.41, 5.829], [5.552, 11.075, 8.562], [3.51, 3.253, 10.585], [4.074, 3.566, 8.023], [2.683, 0.421, 5.691], [10.296, 10.311, 5.752], [7.817, 11.747, 9.538], [6.686, 6.229, 11.05], [2.98, 10.202, 7.604], [6.38, 3.777, 9.74], [0.94, 2.986, 11.448], [8.475, 5.148, 1.818]], "Cu": [[7.303, 7.484, 5.84], [3.321, 5.612, 9.176], [1.7, 7.59, 9.435], [4.863, 8.429, 0.062], [4.421, 7.688, 9.773]], "W": [[1.74, 9.924, 2.459], [11.433, 8.286, 1.108], [5.228, 2.853, 3.305], [0.489, 10.692, 0.346], [3.642, 0.325, 3.249], [9.358, 0.285, 4.1], [9.79, 10.576, 11.586], [3.494, 11.224, 0.848], [6.567, 4.005, 7.124], [1.433, 3.778, 8.928], [2.097, 0.742, 11.043], [1.771, 2.806, 6.433], [8.806, 5.482, 6.501], [8.583, 5.301, 9.025], [5.245, 11.427, 5.895], [9.604, 7.967, 7.229], [10.87, 3.82, 10.032], [10.734, 3.377, 0.88], [2.24, 7.096, 4.737], [1.362, 4.046, 1.805], [1.95, 8.472, 11.922], [5.324, 8.973, 6.897], [11.101, 6.289, 8.678], [0.805, 10.74, 9.65], [3.62, 8.081, 2.236], [3.444, 2.347, 1.111], [6.147, 1.625, 7.893], [10.329, 10.181, 2.69], [7.756, 9.776, 7.398], [11.006, 1.019, 11.09], [5.823, 0.784, 1.386], [0.035, 1.524, 8.741], [3.279, 7.505, 7.205], [4.97, 7.544, 4.603], [1.533, 6.755, 2.134], [3.741, 5.112, 2.776], [0.693, 11.522, 7.14], [11.289, 8.509, 10.418], [7.886, 0.111, 6.592], [9.846, 4.734, 4.208], [10.517, 0.625, 1.646], [1.085, 1.24, 1.513], [8.033, 11.343, 1.914], [2.466, 2.587, 3.864], [1.455, 5.694, 7.183], [11.156, 5.704, 2.212], [6.54, 0.529, 3.954], [8.23, 1.111, 11.848], [8.564, 3.643, 11.356], [0.999, 4.831, 4.452], [4.695, 2.07, 5.767]], "Zr": [[8.207, 2.425, 2.436], [7.668, 9.827, 4.509], [5.962, 6.393, 7.94], [8.898, 2.249, 8.707], [10.256, 10.912, 8.578], [5.921, 3.754, 0.685], [9.709, 6.222, 11.5], [6.082, 6.819, 1.95], [2.963, 9.744, 4.91], [11.368, 2.587, 3.796], [8.192, 2.58, 5.465], [9.078, 7.249, 3.775], [3.618, 5.875, 11.979], [11.093, 3.883, 6.977], [3.116, 0.919, 8.408], [0.46, 11.847, 4.105], [5.331, 1.094, 10.707], [8.497, 8.563, 1.009], [6.507, 10.448, 11.682], [3.478, 10.164, 10.331], [0.514, 8.675, 7.228], [11.92, 8.472, 4.053], [0.607, 5.797, 11.365], [3.869, 4.882, 5.584], [8.232, 8.412, 9.727], [5.393, 10.067, 2.683], [6.694, 5.098, 4.302]]}}, "structure_relaxed_by_dft": {"cubic_cell_side_angstrom": 11.98, "positions_angstrom": {"Al": [[10.548, 1.075, 6.524], [11.293, 6.398, 5.772], [5.491, 10.997, 8.518], [3.519, 3.258, 10.559], [4.067, 3.567, 8.007], [2.681, 0.411, 5.67], [10.314, 10.356, 5.873], [7.768, 11.678, 9.471], [6.627, 6.302, 10.955], [2.964, 10.141, 7.625], [6.355, 3.739, 9.707], [0.939, 2.99, 11.404], [8.434, 5.115, 1.804]], "Cu": [[7.252, 7.446, 5.774], [3.362, 5.627, 9.134], [1.833, 7.637, 9.428], [4.843, 8.389, 0.04], [4.497, 7.736, 9.676]], "W": [[1.752, 9.996, 2.426], [11.397, 8.269, 1.154], [5.179, 2.87, 3.276], [0.507, 10.685, 0.301], [3.647, 0.349, 3.225], [9.382, 0.303, 4.171], [9.695, 10.521, 11.682], [3.519, 11.278, 0.849], [6.557, 3.959, 7.107], [1.422, 3.778, 8.902], [2.091, 0.739, 11.04], [1.769, 2.806, 6.427], [8.803, 5.461, 6.475], [8.575, 5.212, 9.037], [5.22, 11.462, 5.865], [9.569, 7.918, 6.999], [10.782, 3.84, 10.056], [10.732, 3.415, 0.884], [2.158, 7.026, 4.742], [1.3, 4.069, 1.806], [1.959, 8.452, 11.953], [5.296, 8.996, 6.675], [11.096, 6.445, 8.671], [0.889, 10.732, 9.537], [3.587, 8.084, 2.23], [3.367, 2.337, 1.09], [6.114, 1.566, 7.827], [10.326, 10.209, 2.757], [7.718, 9.62, 7.511], [10.961, 1.006, 11.135], [5.803, 0.798, 1.382], [0.043, 1.56, 8.809], [3.301, 7.51, 7.125], [4.962, 7.467, 4.484], [1.494, 6.765, 2.119], [3.675, 5.107, 2.744], [0.699, 11.496, 7.086], [11.44, 8.493, 10.446], [7.946, 0.033, 6.682], [9.806, 4.688, 4.195], [10.451, 0.62, 1.683], [1.026, 1.267, 1.504], [8.005, 11.314, 1.939], [2.465, 2.57, 3.842], [1.491, 5.662, 7.162], [11.099, 5.743, 2.174], [6.546, 0.559, 3.979], [8.192, 1.064, 11.75], [8.508, 3.62, 11.361], [0.957, 4.775, 4.435], [4.627, 2.1, 5.751]], "Zr": [[8.189, 2.379, 2.441], [7.721, 9.834, 4.601], [5.954, 6.369, 7.836], [8.914, 2.199, 8.74], [10.315, 10.983, 8.712], [5.869, 3.726, 0.655], [9.663, 6.262, 11.514], [6.031, 6.735, 1.894], [2.968, 9.703, 4.885], [11.315, 2.524, 3.861], [8.202, 2.556, 5.527], [9.064, 7.188, 3.733], [3.594, 5.858, 11.921], [11.064, 3.924, 7.03], [3.081, 0.9, 8.383], [0.474, 11.848, 4.123], [5.345, 1.062, 10.637], [8.365, 8.572, 1.133], [6.5, 10.371, 11.577], [3.445, 10.177, 10.35], [0.517, 8.654, 7.221], [11.836, 8.579, 4.103], [0.611, 5.796, 11.286], [3.852, 4.864, 5.525], [8.538, 8.339, 9.752], [5.445, 10.037, 2.692], [6.712, 5.024, 4.301]]}}, "run_times": ["tight r²SCAN relaxation in our DFT code, 6 runs (96 to 104 atoms): 30 to 99 s each on 16 vCPUs (AMD EPYC).", "r²SCAN relaxations in our DFT code at a strain of each sign, 18 runs (96 to 104 atoms): 68 to 285 s each on 16 vCPUs (AMD EPYC, Intel Xeon)."]}